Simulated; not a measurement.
{"formula": "ThS2", "space_group": "Pnma", "property": "band gap", "method": {"name": "HSE06, without phonons or spin–orbit coupling, but for the values that name the coupling", "program": "dft", "known_error": "In our tests on 150 semiconductors to which it gave 1 to 4 eV, HSE06 missed the measured gap by 0.3 eV on average, and was up to about 1 eV too narrow in ionic ones."}, "notes": ["The change that spin–orbit coupling makes to the gap is from HSE06 made self-consistent with it.", "In our tests on 16 gaps under 4 eV, HSE06 with the coupling was 0.2 eV narrower than measured on average, and it can be 1 eV narrower in an ionic crystal.", "The remaining notes are on the crystal's structure and ground state.", "A real form can lie above another if it is made at high pressure or temperature. DFT can also misrank two forms, as r²SCAN puts rutile above anatase, and hcp Co above bcc."], "structure": {"cell": {"a": 7.287, "b": 4.31, "c": 8.648}, "sites": [["Th", "4c", 0.2499, 0.25, 0.1163], ["S", "4c", 0.3605, 0.25, 0.4287], ["S", "4c", 0.4729, 0.25, 0.8354]], "relaxed_in": "r²SCAN", "starting_structure": "a measured one from the Crystallography Open Database"}, "values": {"band_gap_eV": 1.84, "gap_type": "direct", "valence_top_at": "Γ", "conduction_bottom_at": "Γ", "least_direct_gap_eV": 1.84, "band_gap_with_spin_orbit_eV": 1.75, "least_direct_gap_with_spin_orbit_eV": 1.75}, "ground_state": {"method": "r²SCAN", "program": "dft", "energy_above_hull_meV_per_atom": 13, "band_gap_eV": 1.42, "band_gap_with_spin_orbit_eV": 1.35, "magnetic_order": "none"}, "notes_on_the_results": {"notes": ["The remaining notes are on the crystal's structure and ground state.", "The crystal lies 13 meV per atom above another structure of this formula, one from Alexandria in space group Fm-3m."]}, "run_times": {"this_property": ["HSE06 single point with band energies (12 atoms, 72 k-points, bands at 2 k-points): 36 s on 16 vCPUs (AMD EPYC).", "HSE06 single point (12 atoms, 16 k-points): 9 s on 16 vCPUs (AMD EPYC).", "HSE06+SOC single point (12 atoms, 16 k-points): 70 s on 16 vCPUs (AMD EPYC).", "Together these used 31 vCPU-minutes."]}}